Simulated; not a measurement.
{"formula": "GeS", "space_group": "Pnma", "property": "an insulator's quasiparticle gap, with spin–orbit coupling", "method": {"name": "G₀W₀ with spin–orbit coupling, starting from the crystal as relaxed in r²SCAN+rVV10", "program": "dft", "run_in": "G₀W₀ with spin–orbit coupling", "as_run": ["G₀W₀ from r²SCAN, by the DFT code, on the structure that r²SCAN+rVV10 relaxed in the DFT code, with the screening's full dependence on frequency and without phonons. Each band edge is then moved as spin–orbit coupling moves it in r²SCAN."], "by_quantity": ["band gap, least direct gap: G₀W₀ from r²SCAN, plus r²SCAN's shift by spin–orbit coupling"], "in_general": "One step of many-body perturbation theory corrects the band edges, usually r²SCAN's. With elements beyond Ni, each then moves as spin–orbit coupling moves it in r²SCAN. Excitons and phonons are left out. On 23 heavy-atom crystals it missed measured gaps by 0.2 eV on average and 0.9 at worst, mostly too wide. Beyond those, CsF's was 0.8 too narrow. Copper's filled d levels make gaps about 1 eV too narrow, probably partly because our basis is incomplete. The DFT code calculates the quasiparticle levels, and r²SCAN's with and without the coupling. Our own scripts extrapolate the first in plane waves and k-points, interpolate them onto the crystal's denser bands, and add the coupling's effect.", "caveats": ["No parameter was fitted to measurement, but r²SCAN is G₀W₀'s usual start here because it came nearest to measured gaps in tests, which may have included this crystal."]}, "notes": ["G₀W₀ from r²SCAN, by the DFT code, on the structure that r²SCAN+rVV10 relaxed in the DFT code, with the screening's full dependence on frequency and without phonons. Each band edge is then moved as spin–orbit coupling moves it in r²SCAN."], "structure": {"cell": {"a": 10.574, "b": 3.604, "c": 4.424}, "sites": [["Ge", "4c", 0.1244, 0.25, 0.1302], ["S", "4c", 0.3476, 0.25, 0.9902]], "relaxed_in": "r²SCAN+rVV10", "starting_structure": "a measured one from the Crystallography Open Database"}, "values": {"band_gap_by_G₀W₀_plus_r²SCAN's_shift_by_spin–orbit_coupling_in_eV": 1.83, "least_direct_gap_by_G₀W₀_plus_r²SCAN's_shift_by_spin–orbit_coupling_in_eV": 1.83, "excess_of_the_least_direct_gap_over_the_band_gap_by_G₀W₀_plus_r²SCAN's_shift_by_spin–orbit_coupling_in_eV": 0}, "notes_on_the_results": {"notes": ["Band gap in G₀W₀, with spin–orbit coupling: 1.83 eV, direct, at Γ. Other k-points, in another valley or along a flat band, lie so near an edge in energy that whether the gap is direct is too close to tell. Without the coupling the band gap is 1.84 eV. The steps and the error that follow are of that gap.", "In r²SCAN without rVV10, G₀W₀'s two edge states lie 1.31 eV apart. With bare exact exchange in place of r²SCAN's exchange and correlation they would lie 6.3 eV apart, so screening takes back 4.5 eV. The quasiparticles' weights Z are 0.76 at the top and 0.79 at the bottom.", "Convergence: 96 k-points, with the screening and the empty bands cut off at 100 eV, give an unconverged 1.68 eV. Extrapolating the mesh, from 64 and 96 points, changes that by −0.02 eV. Extrapolating the basis, by runs with harder PAW files and cutoffs of up to 260 eV on a coarser mesh, and by a remainder that is fitted to higher cutoffs in small cells, changes it by +0.17 eV. The numerical error is about ±0.06 eV, mostly from the basis."], "on_the_method": {"caveats": ["The numerical error is about ±0.06 eV, mostly from the basis."], "uncertainty_of_the_calculation": {"band gap": "0.06 eV"}}}, "run_times": {"this_calculation": ["G₀W₀@r²SCAN quasiparticle energies with their ground state, 2 runs (8 atoms, 423 bands, 100 eV screening cutoff): 8.7 min (96 k-points) and 8.8 min (64 k-points) on 16 vCPUs (Intel Xeon).", "G₀W₀@r²SCAN quasiparticle energies with their ground state, 4 runs (8 atoms, 6 k-points): from 20 s (423 bands, 100 eV screening cutoff) to 8.4 min (1,645 bands, 260 eV screening cutoff) on 4 vCPUs (Intel Xeon), summing to 11 min.", "r²SCAN+rVV10 single point with band energies (8 atoms, 60 k-points, bands at 39 k-points): 6 s on 4 vCPUs (Intel Xeon).", "r²SCAN single point, 2 runs (8 atoms): 4 s (60 k-points) and 7 s (240 k-points) on 4 vCPUs (Intel Xeon).", "r²SCAN single point with band energies, 2 runs (8 atoms, 60 k-points): 5 s (bands at 14 k-points) and 9 s (bands at 100 k-points) on 4 vCPUs (Intel Xeon).", "r²SCAN+SOC single point with band energies (8 atoms, 60 k-points, with a search for the band edges over many further k-points): 53 s on 16 vCPUs (AMD EPYC).", "Together these used 5.7 vCPU-hours."]}}